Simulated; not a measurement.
{"material": "Si₀.₁₈₇₅Ge₀.₈₁₂₅/Si₀.₉₃₇₅Sn₀.₀₆₂₅ on Si₀.₇₅Ge₀.₂₅(001)", "family": "junctions of silicon, germanium and tin", "design": {"substrate": "Si0.75Ge0.25", "face": "001", "first": "Si0.1875Ge0.8125", "second": "Si0.9375Sn0.0625"}, "junction": "Si₀.₁₈₇₅Ge₀.₈₁₂₅/Si₀.₉₃₇₅Sn₀.₀₆₂₅ on Si₀.₇₅Ge₀.₂₅(001)", "substrate": "Si0.75Ge0.25", "face": "001", "method": "VASP. Each layer is strained to the substrate's lattice and relaxed in r²SCAN+rVV10. Its band edges are HSE06's, plus the shift that spin–orbit coupling gives the valence edge in r²SCAN. A superlattice of the two, relaxed in r²SCAN, lines them up. An alloy's conduction edge is the centre of its lowest unfolded valley. Its valence edge comes from the centre of its cell's three top levels, split again by the standard three-band formula, with its parents' calculated splitting under this strain and the cell's own strength of spin–orbit coupling.", "check_against_measurements": {"summary": "Against 19 measured junctions on (001), the barrier for holes missed by 0.10 eV on average, which passed narrowly. Most were measured by only one laboratory each, 17 have pure silicon as one side, and only three differ in tin, by up to 10%. The four barriers for electrons all join silicon to alloys with at most 35% germanium, so those in germanium-rich or tin alloys are unchecked, as are junctions of germanium with its tin alloys, the (110) face and the gaps.", "properties": {"barrier for holes": {"bar": "met", "least_change_taken_as_resolved": "0.2 eV"}, "barrier for electrons": {"bar": "missed, with only four measured junctions against the six needed, though those were 0.05 eV off on average", "least_change_taken_as_resolved": "0.2 eV"}}}, "limits": "The atoms are at rest and the interfaces abrupt. Each layer is taken as coherent and uniform, whether or not it could be grown so. This method's gaps are mostly too small, by up to about 0.3 eV in cubic III–V compounds, 0.5 in cubic II–VI ones and 0.9 in ZnO, so it can close a narrow gap that is really open. Against the centre of the top levels in cells of 256 atoms, in r²SCAN without spin–orbit coupling, an alloy's valence edge was mostly within 0.04 eV, but up to 0.12 too low in alloys of very unlike anions, whose highest, partly localised level lay up to 0.18 above it. The small cell also mixes the valleys, so the conduction edge can lie 0.3 eV above the cell's lowest level, and is then uncertain by about 0.1.", "definition": "A barrier is the step in energy that a carrier meets in passing from the first layer into the second, as the mean of the superlattice's two interfaces. For electrons it is the second layer's conduction edge less the first's, and for holes the first layer's valence edge less the second's.", "barriers_eV": {"HSE06": {"electrons": -0.322, "holes": 0.557}, "HSE06 with spin–orbit coupling": {"electrons": -0.322, "holes": 0.598}}, "alignment_as_calculated": "of type II, with electrons in the second layer and holes in the first, whose edges lie 0.37 eV apart", "first_layer": {"material": "Si0.1875Ge0.8125", "cell": "one special quasirandom structure of 32 atoms", "unstrained_a_by_Vegards_law_A": 5.609, "mean_strain_in_plane_percent": -2.19, "strain_along_growth_axis_percent": 1.46, "mean_tensile_stress_in_plane_GPa": -3.5, "mean_bond_lengths_A": {"Ge–Ge": 2.42, "Si–Ge": 2.382, "Si–Si": 2.344}, "band_gap_eV": {"HSE06": 0.775, "HSE06 with spin–orbit coupling": 0.692}, "HSE06_valleys_above_conduction_edge_eV": {"Δ": [0.0, 0.0, 0.33], "X": [0.15, 0.14, 0.42], "L": [0.21, 0.23, 0.23, 0.22], "Γ": [0.89]}, "splitting_of_top_two_valence_bands_from_its_parents_under_this_strain_eV": 0.119, "small_cells_own_highest_level_above_the_valence_edge_eV": -0.002, "structure_before_relaxing": {"cell_A": [[7.758, 0.0, 0.0], [0.0, 7.758, 0.0], [0.0, 0.0, 11.454]], "symbols": ["Ge", "Ge", "Si", "Ge", "Si", "Ge", "Ge", "Ge", "Ge", "Ge", "Ge", "Ge", "Si", "Ge", "Ge", "Ge", "Ge", "Si", "Ge", "Ge", "Ge", "Ge", "Ge", "Ge", "Ge", "Ge", "Si", "Ge", "Ge", "Si", "Ge", "Ge"], "positions_A": [[0.0, 0.0, 0.716], [1.94, 0.0, 2.148], [1.94, 1.94, 3.579], [0.0, 1.94, 5.011], [0.0, 0.0, 6.443], [1.94, 0.0, 7.875], [1.94, 1.94, 9.307], [0.0, 1.94, 10.738], [0.0, 3.879, 0.716], [1.94, 3.879, 2.148], [1.94, 5.819, 3.579], [0.0, 5.819, 5.011], [0.0, 3.879, 6.443], [1.94, 3.879, 7.875], [1.94, 5.819, 9.307], [0.0, 5.819, 10.738], [3.879, 0.0, 0.716], [5.819, 0.0, 2.148], [5.819, 1.94, 3.579], [3.879, 1.94, 5.011], [3.879, 0.0, 6.443], [5.819, 0.0, 7.875], [5.819, 1.94, 9.307], [3.879, 1.94, 10.738], [3.879, 3.879, 0.716], [5.819, 3.879, 2.148], [5.819, 5.819, 3.579], [3.879, 5.819, 5.011], [3.879, 3.879, 6.443], [5.819, 3.879, 7.875], [5.819, 5.819, 9.307], [3.879, 5.819, 10.738]]}, "structure_after_relaxing": {"cell_A": [[7.758, 0.0, 0.0], [0.0, 7.758, 0.0], [0.0, 0.0, 11.382]], "symbols": ["Ge", "Ge", "Si", "Ge", "Si", "Ge", "Ge", "Ge", "Ge", "Ge", "Ge", "Ge", "Si", "Ge", "Ge", "Ge", "Ge", "Si", "Ge", "Ge", "Ge", "Ge", "Ge", "Ge", "Ge", "Ge", "Si", "Ge", "Ge", "Si", "Ge", "Ge"], "positions_A": [[-0.031, -0.001, 0.74], [1.935, 0.026, 2.163], [1.929, 1.944, 3.576], [0.017, 1.941, 5.004], [-0.001, 0.001, 6.389], [1.912, -0.004, 7.796], [1.933, 1.935, 9.243], [-0.012, 1.938, 10.676], [-0.0, 3.879, 0.72], [1.934, 3.852, 2.162], [1.931, 5.815, 3.575], [-0.035, 5.819, 5.004], [-0.028, 3.88, 6.406], [1.914, 3.883, 7.798], [1.933, 5.823, 9.243], [-0.004, 5.82, 10.675], [3.91, -0.001, 0.742], [5.824, -0.025, 2.162], [5.827, 1.914, 3.547], [3.86, 1.941, 4.956], [3.879, 0.001, 6.39], [5.845, 0.005, 7.797], [5.826, 1.966, 9.214], [3.892, 1.937, 10.666], [3.879, 3.879, 0.722], [5.824, 3.906, 2.162], [5.829, 5.843, 3.549], [3.913, 5.819, 4.956], [3.91, 3.879, 6.406], [5.845, 3.875, 7.799], [5.826, 5.793, 9.214], [3.883, 5.82, 10.666]]}}, "second_layer": {"material": "Si0.9375Sn0.0625", "cell": "one special quasirandom structure of 32 atoms", "unstrained_a_by_Vegards_law_A": 5.5, "mean_strain_in_plane_percent": -0.25, "strain_along_growth_axis_percent": 0.14, "mean_tensile_stress_in_plane_GPa": -0.4, "mean_bond_lengths_A": {"Si–Si": 2.36, "Si–Sn": 2.522}, "band_gap_eV": {"HSE06": 1.01, "HSE06 with spin–orbit coupling": 0.967}, "HSE06_valleys_above_conduction_edge_eV": {"Δ": [0.0, 0.0, 0.0], "X": [0.14, 0.1, 0.09], "L": [0.94, 0.95, 0.95, 0.94], "Γ": [1.99]}, "splitting_of_top_two_valence_bands_from_its_parents_under_this_strain_eV": 0.021, "small_cells_own_highest_level_above_the_valence_edge_eV": 0.034, "structure_before_relaxing": {"cell_A": [[7.758, 0.0, 0.0], [0.0, 7.758, 0.0], [0.0, 0.0, 11.026]], "symbols": ["Si", "Si", "Si", "Si", "Si", "Si", "Si", "Si", "Si", "Si", "Si", "Si", "Si", "Si", "Si", "Si", "Si", "Si", "Si", "Si", "Si", "Sn", "Si", "Si", "Si", "Si", "Si", "Si", "Si", "Si", "Si", "Sn"], "positions_A": [[0.0, 0.0, 0.689], [1.94, 0.0, 2.067], [1.94, 1.94, 3.446], [0.0, 1.94, 4.824], [0.0, 0.0, 6.202], [1.94, 0.0, 7.581], [1.94, 1.94, 8.959], [0.0, 1.94, 10.337], [0.0, 3.879, 0.689], [1.94, 3.879, 2.067], [1.94, 5.819, 3.446], [0.0, 5.819, 4.824], [0.0, 3.879, 6.202], [1.94, 3.879, 7.581], [1.94, 5.819, 8.959], [0.0, 5.819, 10.337], [3.879, 0.0, 0.689], [5.819, 0.0, 2.067], [5.819, 1.94, 3.446], [3.879, 1.94, 4.824], [3.879, 0.0, 6.202], [5.819, 0.0, 7.581], [5.819, 1.94, 8.959], [3.879, 1.94, 10.337], [3.879, 3.879, 0.689], [5.819, 3.879, 2.067], [5.819, 5.819, 3.446], [3.879, 5.819, 4.824], [3.879, 3.879, 6.202], [5.819, 3.879, 7.581], [5.819, 5.819, 8.959], [3.879, 5.819, 10.337]]}, "structure_after_relaxing": {"cell_A": [[7.758, 0.0, 0.0], [0.0, 7.758, 0.0], [0.0, 0.0, 11.015]], "symbols": ["Si", "Si", "Si", "Si", "Si", "Si", "Si", "Si", "Si", "Si", "Si", "Si", "Si", "Si", "Si", "Si", "Si", "Si", "Si", "Si", "Si", "Sn", "Si", "Si", "Si", "Si", "Si", "Si", "Si", "Si", "Si", "Sn"], "positions_A": [[0.001, 0.003, 0.687], [1.922, 0.02, 2.091], [1.92, 1.959, 3.442], [0.017, 1.956, 4.79], [0.11, 0.015, 6.069], [1.916, 0.022, 7.536], [1.934, 1.945, 8.95], [0.018, 1.959, 10.356], [0.024, 3.877, 0.714], [1.923, 3.862, 2.095], [1.939, 5.801, 3.417], [0.017, 5.798, 4.789], [0.002, 3.855, 6.17], [1.92, 3.862, 7.544], [1.826, 5.821, 8.843], [0.029, 5.799, 10.35], [3.88, 0.116, 0.786], [5.838, 0.02, 2.092], [5.837, 1.94, 3.468], [3.859, 1.957, 4.793], [3.763, -0.001, 6.098], [5.833, 0.02, 7.55], [5.817, 2.053, 9.057], [3.857, 1.963, 10.364], [3.864, 3.77, 0.816], [5.84, 3.862, 2.096], [5.817, 5.82, 3.442], [3.86, 5.8, 4.792], [3.877, 3.878, 6.198], [5.839, 3.85, 7.55], [5.942, 5.695, 8.95], [3.859, 5.805, 10.35]]}}, "superlattice_before_relaxing": {"cell_A": [[7.758, 0.0, 0.0], [0.0, 7.758, 0.0], [0.0, 0.0, 33.597]], "symbols": ["Ge", "Ge", "Si", "Ge", "Si", "Ge", "Ge", "Ge", "Ge", "Ge", "Ge", "Ge", "Si", "Ge", "Ge", "Ge", "Ge", "Si", "Ge", "Ge", "Ge", "Ge", "Ge", "Ge", "Ge", "Ge", "Si", "Ge", "Ge", "Si", "Ge", "Ge", "Ge", "Ge", "Si", "Ge", "Ge", "Ge", "Ge", "Ge", "Ge", "Si", "Ge", "Ge", "Ge", "Ge", "Si", "Ge", "Si", "Si", "Si", "Si", "Si", "Si", "Si", "Si", "Si", "Si", "Si", "Si", "Si", "Si", "Si", "Si", "Si", "Si", "Si", "Si", "Si", "Sn", "Si", "Si", "Si", "Si", "Si", "Si", "Si", "Si", "Si", "Sn", "Si", "Si", "Si", "Si", "Si", "Si", "Si", "Si", "Si", "Si", "Si", "Si", "Si", "Si", "Si", "Si"], "positions_A": [[7.728, 7.757, 0.74], [1.935, 0.026, 2.163], [1.929, 1.944, 3.576], [0.017, 1.941, 5.004], [7.757, 0.001, 6.389], [1.912, 7.754, 7.796], [1.933, 1.935, 9.243], [7.746, 1.938, 10.676], [7.758, 3.879, 0.72], [1.934, 3.852, 2.162], [1.931, 5.815, 3.575], [7.724, 5.819, 5.004], [7.73, 3.88, 6.406], [1.914, 3.883, 7.798], [1.933, 5.823, 9.243], [7.755, 5.82, 10.675], [3.91, 7.757, 0.742], [5.824, 7.734, 2.162], [5.827, 1.914, 3.547], [3.86, 1.941, 4.956], [3.879, 0.001, 6.39], [5.845, 0.005, 7.797], [5.826, 1.966, 9.214], [3.892, 1.937, 10.666], [3.879, 3.879, 0.722], [5.824, 3.906, 2.162], [5.829, 5.843, 3.549], [3.913, 5.819, 4.956], [3.91, 3.879, 6.406], [5.845, 3.875, 7.799], [5.826, 5.793, 9.214], [3.883, 5.82, 10.666], [7.728, 7.757, 12.122], [1.935, 0.026, 13.545], [1.929, 1.944, 14.958], [0.017, 1.941, 16.386], [7.758, 3.879, 12.103], [1.934, 3.852, 13.544], [1.931, 5.815, 14.958], [7.724, 5.819, 16.386], [3.91, 7.757, 12.124], [5.824, 7.734, 13.545], [5.827, 1.914, 14.93], [3.86, 1.941, 16.338], [3.879, 3.879, 12.105], [5.824, 3.906, 13.544], [5.829, 5.843, 14.931], [3.913, 5.819, 16.338], [0.001, 0.003, 17.76], [1.922, 0.02, 19.165], [1.92, 1.959, 20.516], [0.017, 1.956, 21.863], [0.11, 0.015, 23.142], [1.916, 0.022, 24.61], [1.934, 1.945, 26.023], [0.018, 1.959, 27.429], [0.024, 3.877, 17.788], [1.923, 3.862, 19.168], [1.939, 5.801, 20.49], [0.017, 5.798, 21.863], [0.002, 3.855, 23.244], [1.92, 3.862, 24.617], [1.826, 5.821, 25.916], [0.029, 5.799, 27.423], [3.88, 0.116, 17.86], [5.838, 0.02, 19.166], [5.837, 1.94, 20.541], [3.859, 1.957, 21.867], [3.763, 7.757, 23.172], [5.833, 0.02, 24.624], [5.817, 2.053, 26.131], [3.857, 1.963, 27.437], [3.864, 3.77, 17.889], [5.84, 3.862, 19.169], [5.817, 5.82, 20.516], [3.86, 5.8, 21.866], [3.877, 3.878, 23.271], [5.839, 3.85, 24.624], [5.942, 5.695, 26.023], [3.859, 5.805, 27.423], [0.001, 0.003, 28.776], [1.922, 0.02, 30.18], [1.92, 1.959, 31.531], [0.017, 1.956, 32.879], [0.024, 3.877, 28.803], [1.923, 3.862, 30.184], [1.939, 5.801, 31.506], [0.017, 5.798, 32.878], [3.88, 0.116, 28.875], [5.838, 0.02, 30.181], [5.837, 1.94, 31.557], [3.859, 1.957, 32.882], [3.864, 3.77, 28.905], [5.84, 3.862, 30.184], [5.817, 5.82, 31.531], [3.86, 5.8, 32.881]]}, "superlattice_after_relaxing": {"cell_A": [[7.758, 0.0, 0.0], [0.0, 7.758, 0.0], [0.0, 0.0, 33.597]], "symbols": ["Ge", "Ge", "Si", "Ge", "Si", "Ge", "Ge", "Ge", "Ge", "Ge", "Ge", "Ge", "Si", "Ge", "Ge", "Ge", "Ge", "Si", "Ge", "Ge", "Ge", "Ge", "Ge", "Ge", "Ge", "Ge", "Si", "Ge", "Ge", "Si", "Ge", "Ge", "Ge", "Ge", "Si", "Ge", "Ge", "Ge", "Ge", "Ge", "Ge", "Si", "Ge", "Ge", "Ge", "Ge", "Si", "Ge", "Si", "Si", "Si", "Si", "Si", "Si", "Si", "Si", "Si", "Si", "Si", "Si", "Si", "Si", "Si", "Si", "Si", "Si", "Si", "Si", "Si", "Sn", "Si", "Si", "Si", "Si", "Si", "Si", "Si", "Si", "Si", "Sn", "Si", "Si", "Si", "Si", "Si", "Si", "Si", "Si", "Si", "Si", "Si", "Si", "Si", "Si", "Si", "Si"], "positions_A": [[7.728, 7.744, 0.714], [1.938, 0.022, 2.142], [1.928, 1.949, 3.546], [0.017, 1.944, 4.982], [7.757, 0.002, 6.375], [1.909, 7.756, 7.792], [1.931, 1.936, 9.248], [7.747, 1.94, 10.696], [7.757, 3.894, 0.67], [1.937, 3.858, 2.123], [1.934, 5.811, 3.557], [7.723, 5.817, 4.986], [7.729, 3.879, 6.395], [1.912, 3.882, 7.794], [1.931, 5.822, 9.246], [7.755, 5.817, 10.695], [3.911, 7.756, 0.707], [5.822, 7.728, 2.14], [5.829, 1.918, 3.516], [3.861, 1.944, 4.934], [3.88, 0.004, 6.379], [5.849, 0.006, 7.794], [5.831, 1.968, 9.22], [3.893, 1.94, 10.674], [3.881, 3.881, 0.664], [5.822, 3.914, 2.125], [5.825, 5.842, 3.53], [3.915, 5.816, 4.946], [3.912, 3.877, 6.4], [5.848, 3.874, 7.795], [5.83, 5.791, 9.218], [3.884, 5.817, 10.674], [7.727, 7.757, 12.147], [1.942, 0.027, 13.568], [1.941, 1.932, 14.998], [0.016, 1.928, 16.411], [7.76, 3.878, 12.139], [1.942, 3.85, 13.586], [1.939, 5.824, 14.996], [7.719, 5.83, 16.408], [3.911, 7.757, 12.134], [5.816, 7.734, 13.567], [5.817, 1.905, 14.967], [3.862, 1.928, 16.412], [3.878, 3.878, 12.125], [5.816, 3.905, 13.58], [5.818, 5.851, 14.963], [3.918, 5.83, 16.402], [-0.003, -0.002, 17.828], [1.944, -0.013, 19.167], [1.952, 1.973, 20.46], [0.025, 1.963, 21.808], [0.112, 0.029, 23.12], [1.91, 0.027, 24.604], [1.933, 1.946, 26.023], [0.023, 1.965, 27.433], [-0.02, 3.88, 17.793], [1.944, 3.89, 19.096], [1.939, 5.783, 20.495], [0.019, 5.792, 21.867], [0.003, 3.843, 23.231], [1.916, 3.858, 24.614], [1.822, 5.821, 25.908], [0.036, 5.794, 27.426], [3.881, -0.006, 17.82], [5.813, 0.001, 19.176], [5.804, 1.941, 20.523], [3.851, 1.962, 21.869], [3.758, 7.759, 23.171], [5.837, 0.026, 24.62], [5.818, 2.058, 26.138], [3.852, 1.971, 27.441], [3.897, 3.884, 17.785], [5.812, 3.877, 19.166], [5.815, 5.815, 20.534], [3.856, 5.793, 21.875], [3.875, 3.876, 23.279], [5.843, 3.845, 24.622], [5.946, 5.691, 26.024], [3.853, 5.799, 27.426], [0.004, 0.004, 28.767], [1.92, 0.027, 30.173], [1.912, 1.918, 31.589], [-0.014, 1.926, 32.93], [0.039, 3.876, 28.821], [1.919, 3.855, 30.249], [1.942, 5.841, 31.53], [-0.001, 5.833, 32.87], [3.879, 0.121, 28.87], [5.842, 0.022, 30.166], [5.85, 1.937, 31.546], [3.896, 1.927, 32.882], [3.847, 3.767, 28.928], [5.843, 3.861, 30.178], [5.819, 5.825, 31.511], [3.882, 5.832, 32.875]]}, "run_times": ["r²SCAN+rVV10 relaxation of a strained layer in VASP, 2 runs (32 atoms): 1,002 to 1,834 s each on 16 vCPUs (AMD EPYC).", "r²SCAN and HSE06 levels of a strained layer in VASP, 2 runs (32 atoms): 395 to 2,427 s each on 16 vCPUs (AMD EPYC).", "r²SCAN levels of a strained layer, without and with spin–orbit coupling, in VASP, 2 runs (32 atoms): 299 to 1,945 s each on 16 vCPUs (AMD EPYC).", "r²SCAN relaxation of the superlattice in VASP (96 atoms): 830 s on 60 vCPUs (AMD EPYC)."]}